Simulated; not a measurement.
{"formula": "Pd2Pt7CuSb2", "space_group": "Cmmm", "property": "Mössbauer parameters", "of": {"nucleus": "121Sb"}, "method": {"name": "r²SCAN", "program": "dft", "known_error": "In our tests its isomer shifts missed 16 measured ones by 0.5 mm/s on average, and its quadrupole couplings missed 83 measured ones of various elements, three of them Sb's, by 10% in the median."}, "notes": ["The parameters are for atoms at rest. Velocities are for the γ ray of 37.13 keV. The coupling is eQVzz, for the ground level's tabulated quadrupole moment Q of −543 mb (Stone, IAEA, INDC(NDS)-0833, 2021).", "The isomer shift is against InSb, from the density at the nucleus by a straight line that is fitted to the measured shifts of 16 sites. In our tests that line put InSb itself at +0.47 mm/s, and not at zero. How well it ranks similar crystals hasn't been tested.", "Spin–orbit coupling is left out, which can move the gradients at and beside Pt and Sb. In our tests it moved some heavy elements' by next to nothing, and Bi's in Bi₂Se₃ by over half."], "values": {"sites": {"Sb": {"isomer_shift_mm_per_s": 0.37, "quadrupole_coupling_mm_per_s": 0.77, "Vzz_1e21_V_per_m2": -1.75, "asymmetry": 0.58, "Vzz_axis": "along c"}}}, "structure": {"cell": {"a": 5.536, "b": 5.69, "c": 12.367}, "sites": [["Pd", "4k", 0, 0, 0.315], ["Pt", "2a", 0, 0, 0], ["Pt", "4j", 0, 0.2482, 0.5], ["Pt", "8m", 0.25, 0.25, 0.1519], ["Cu", "2b", 0.5, 0, 0], ["Sb", "4l", 0, 0.5, 0.3118]], "relaxed_in": "r²SCAN", "starting_structure": "a calculated one from the Alexandria database"}, "ground_state": {"method": "r²SCAN", "program": "dft", "energy_above_hull_meV_per_atom": 76, "magnetic_order": "none"}, "notes_on_the_results": {"notes": ["By Löwdin's projections, Sb's valence shell holds 1.65 s and 3.15 p electrons, of which the p orbital along the axis of Vzz holds 1.06 electrons, and the two across it 1.04 each on average. These counts move charge from anions to cations, so they compare only between sites with like neighbours, and to about 0.03 electron. In our tests an imbalance of under 0.2 electron followed the gradient poorly. In a few test crystals an s electron was worth about −19 mm/s of shift, and a p electron +1."]}, "run_times": {"this_property": ["r²SCAN single point with electric field gradients, 2 runs (12 atoms): 29 s (486 k-points) and 32 s (972 k-points) on 16 vCPUs (Intel Xeon).", "r²SCAN single point (12 atoms, 486 k-points): 34 s on 16 vCPUs (Intel Xeon).", "Together these used 25 vCPU-minutes."]}}